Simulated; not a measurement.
{"step": "CH2NH* → CH2* + NH*", "face": "Al₃Sc(111)", "about": "Part of a network of reactions for the thermal atomic layer deposition of Al3Sc on itself. The slab was cut from the crystal at rev-vdW-DF2's lattice (a = 4.094 Å), and is 7.3 Å thick, with its lowest 50% of atoms held and Al and Sc outermost. In rev-vdW-DF2 it had the lowest surface energy of 9 endings of 5 low-index faces that aren't polar, each in its smallest cell, at chemical potentials midway between those of the film's equilibria with its two neighbouring solids. In rev-vdW-DF2's tests of this slab with Cl, CO and an adatom, a finer k-mesh than the energies' moved an energy of adsorption by up to 0.03 eV (2.3%), a wider cell (where the site was the same) by 0.04 eV (2.8%), and more held layers by 0.11 eV (7.6%), where the percentages are of those energies' mean size.", "method": "Plane-wave PAW DFT in our DFT code. rev-vdW-DF2 made the structures and vibrations, from starts that learned potentials proposed, and r²SCAN+rVV10, optB88-vdW and RPBE are single points on those structures. optB88-vdW is close kin to rev-vdW-DF2, so their agreement shows little, and RPBE has no dispersion, so it binds large fragments too weakly. A star marks what is adsorbed. Each fragment is alone in its cell on a clean face, where a film that grows is crowded and rough. Energies are electronic, with no zero-point energy unless they say so. The slab is Al48Sc16, with its lowest 32 atoms held, in a cell of 1.16 nm² by 22.5 Å, with a dipole correction. Its k-mesh is 2×2 shifted for structures and 3×3 shifted for energies, which are extrapolated from a Gaussian smearing of 0.2 eV. Each energy had a search for lower electronic states. rev-vdW-DF2's also tested for a magnet, and the other methods have spin only where it found one. Wavenumbers are with the slab held still, so by the reduced mass the stretch of a bond to one of its atoms is too low, by up to about half where that atom is much the lighter. Reactants and products are each at their lowest found, and apart, from runs that aren't among those timed here. Free molecules and solids were relaxed in rev-vdW-DF2 too, in cells and meshes of their own, and each method has one cutoff for them and the slab. Atoms count as bonded within 1.22 times the sum of their covalent radii plus 0.1 Å, and hollows of different stacking aren't told apart.", "search": "The learned potential PET-MAD began 18 scans and 40 guesses with the bonds half made, and refined the lowest, which it also tried at 24 other places. Another learned potential climbed from 32 copies of the lowest tops. DFT tried 2 of the lowest paths, and a lower one may exist. Moves between sites and conformers are taken to be faster than the step. One calculator jumped between all these structures, which is the likely cause of any warning on its trajectory's energy.", "known_errors": ["Against 15 barriers of small molecules on Ru, Rh, Ir and NiAl, derived from measurements (three are those of functionals that match molecular beams, one of them RPBE), the mean absolute error was 0.41 eV (46% of the mean size) in rev-vdW-DF2, 0.50 (55%) in r²SCAN+rVV10, 0.35 (39%) in optB88-vdW and 0.16 (18%) in RPBE. On average rev-vdW-DF2 put the 7 from the gas 0.56 eV (77%) too low, the 5 splittings on the surface 0.29 eV (31%) too low and the 3 recombinations 0.28 eV (22%) too high. In rev-vdW-DF2, 29 differences between them of over 0.2 eV (0.87 on average) were 58% off, and 86% had the right sign. So rev-vdW-DF2 missed our pass mark (0.2 eV and 25%, with differences under 50% off and 85% right in sign). RPBE met it. Trends between faces are barely tested. No measured case had a halogen, a precursor or a large ligand, or was on Mo or a silicide.", "A random 162 steps were searched again on PET-MAD alone, about three times as hard and from another seed. In rev-vdW-DF2 its top was over 0.1 eV lower (about 14% of a typical barrier) in 24, and that much higher in 11. Only 10 of the lower ones were converged saddles that lead to the products, and those were at most 0.5 eV lower.", "As a test of the program alone, VASP made r²SCAN+rVV10 single points on the same structures for 1099 steps of smaller fragments without spin. Its barriers differed from our DFT code's by a mean 0.004 eV (0.6% of their mean size), and by at most 0.03."], "outcome": "The top is a saddle that was converged on DFT's forces, with a negative curvature along its mode. DFT relaxations from its two sides gave the structures before and after it. Those could stop at 0.05 eV/Å, so either may be a shelf and no true minimum.", "top_above_the_reactants_eV": {"rev-vdW-DF2": 1.02, "r²SCAN+rVV10": 1.1, "optB88-vdW": 0.98, "RPBE": 1.09, "range": "0.12 eV, 11% of their mean size (0.12 eV without RPBE)"}, "top_above_the_free_molecule_eV": {"rev-vdW-DF2": -1.09, "r²SCAN+rVV10": -1.21, "optB88-vdW": -1.14, "RPBE": -0.22, "range": "0.99 eV, 108% of their mean size (0.12 eV without RPBE)", "signs": "agree"}, "reaction_energy_eV": {"rev-vdW-DF2": -1.1, "r²SCAN+rVV10": -1.21, "optB88-vdW": -1.18, "RPBE": -1.01, "range": "0.20 eV, 18% of their mean size (0.11 eV without RPBE)", "signs": "agree"}, "rates": {"about": "By transition-state theory, at kT/h over the highest in free energy of the top and the two sides, with no tunnelling, diffusion or count of equivalent paths. Where two fragments meet, a constant is per site, and is to be multiplied by both coverages. The adsorbate's atoms vibrate harmonically on a rigid slab, with imaginary modes and those under 50 cm⁻¹ raised to that, which understates the entropy of what is loosely bound.", "°C": [200, 300, 400], "forward": {"rev-vdW-DF2_zero_point_change_to_the_top_eV": -0.11, "rev-vdW-DF2_prefactor_over_the_top_at_300_°C_per_s": "1.4e+13", "log10_rate_constant_per_s": {"rev-vdW-DF2": [3.3, 5.1, 6.4], "r²SCAN+rVV10": [2.5, 4.4, 5.8], "optB88-vdW": [3.7, 5.5, 6.7], "RPBE": [2.6, 4.5, 5.9], "range": [1.2, 1.1, 0.9], "range_without_RPBE": [1.2, 1.1, 0.9]}}, "backward": {"rev-vdW-DF2_zero_point_change_to_the_top_eV": -0.03, "rev-vdW-DF2_prefactor_over_the_top_at_300_°C_per_s": "2.0e+13", "log10_rate_constant_per_s": {"rev-vdW-DF2": [-9.1, -5.1, -2.3], "r²SCAN+rVV10": [-11.1, -6.8, -3.7], "optB88-vdW": [-9.5, -5.5, -2.6], "RPBE": [-8.9, -4.9, -2.2], "range": [2.2, 1.9, 1.5], "range_without_RPBE": [2.0, 1.7, 1.4]}}, "from_the_gas": {"about": "Of an ideal gas that is trapped at every collision, and then either leaves or takes this step, on 15 sites a nm².", "collisions_per_site_and_s_at_10_Pa": [15000.0, 14000.0, 13000.0], "log10_chance_per_collision": {"rev-vdW-DF2": [0.0, 0.0, 0.0], "r²SCAN+rVV10": [0.0, 0.0, 0.0], "optB88-vdW": [0.0, 0.0, 0.0], "RPBE": [-1.6, -2.0, -2.2], "range": [1.6, 2.0, 2.2], "range_without_RPBE": [0.0, 0.0, 0.0]}}}, "in_rev-vdW-DF2": {"apart": {"CH2NH*": "C to 1 Al and 1 Sc; N to 1 Al and 1 Sc", "CH2*": "C to 2 Al and 1 Sc; H to 1 Sc", "NH*": "N to 2 Al and 1 Sc"}, "along_the_path": {"before": {"eV_against_the_top_on_the_structures_mesh": -1.02, "parting_C1–N4_Å": 1.47, "bonded": "C to 1 Al and 1 Sc; N to 1 Al and 1 Sc"}, "top": {"eV_against_the_top_on_the_structures_mesh": 0.0, "parting_C1–N4_Å": 2.05, "bonded": "C to 1 Al and 1 Sc; N to 2 Al and 1 Sc"}, "after": {"eV_against_the_top_on_the_structures_mesh": -2.01, "parting_C1–N4_Å": 3.28, "bonded": "C to 2 Al and 1 Sc; H to 1 Sc; N to 2 Al and 1 Sc"}}, "at_the_top": {"bonds_to_the_slab_Å": {"C1–Al(s)": [2.08], "C1–Sc(s)": [2.28], "N4–Al(s)": [1.94, 2.11], "N4–Sc(s)": [2.18]}, "own_bonds_Å": {"C1–H2": 1.11, "C1–H3": 1.1, "N4–H5": 1.02}, "bader_charge_e": -1.96, "bader_charges_e": {"C1": -0.78, "H2": 0.01, "H3": 0.06, "N4": -1.63, "H5": 0.37}, "work_function_eV": {"clean": 4.43, "with_it": 4.03}, "d_band_centre_of_the_bonded_atoms_when_clean_eV": 1.95, "largest_move_of_a_slab_atom_Å": 0.2, "wavenumbers_cm-1": "533i 170 177 381 396 449 519 680 720 812 887 1320 2842 3040 3407", "structure_Å": "C1 0.00 0.00 1.53; H2 0.31 -0.92 2.09; H3 -0.27 0.77 2.26; N4 -1.94 -0.49 1.09; H5 -2.25 -0.48 2.07; Sc(s) -0.44 -1.52 -0.11; Al(s) 1.03 0.98 0.02; Al(s) -3.34 -1.60 -0.03; Al(s) -2.09 1.08 -0.03"}}, "notes": ["No barrier was sought between the gas and its adsorbed state."], "run_times": ["a search for a fragment's poses with the learned potential PET-MAD (69 atoms): 231 s on 16 vCPUs (AMD EPYC).", "a search for a step's saddles with the learned potential PET-MAD (69 atoms): 473 s on 16 vCPUs (AMD EPYC).", "rev-vdW-DF2 search for a saddle and its ends in our DFT code, with the learned potential PET-MAD choosing the steps (69 atoms): 484 s on 16 vCPUs (AMD EPYC).", "rev-vdW-DF2 relaxation of a slab in our DFT code (64 atoms): 17 s on 16 vCPUs (AMD EPYC).", "rev-vdW-DF2 single point on a slab in our DFT code, with a search for lower electronic states, 3 runs (64 to 69 atoms): 12 to 217 s each on 16 vCPUs (AMD EPYC).", "r²SCAN+rVV10 single point on a slab in our DFT code, with a search for lower electronic states, 2 runs (64 to 69 atoms): 69 to 145 s each on 16 vCPUs (AMD EPYC).", "optB88-vdW single point on a slab in our DFT code, with a search for lower electronic states, 2 runs (64 to 69 atoms): 29 to 39 s each on 16 vCPUs (AMD EPYC).", "RPBE single point on a slab in our DFT code, with a search for lower electronic states, 2 runs (64 to 69 atoms): 25 to 26 s each on 16 vCPUs (AMD EPYC).", "searches for saddles and their ends with a learned potential, and not DFT (69 atoms): 4 s on one shared H100.", "rev-vdW-DF2 force constants of an adsorbate by finite differences in our DFT code (69 atoms): 247 s on 16 vCPUs (AMD EPYC)."]}